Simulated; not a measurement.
{"formula": "GdScH2Cl4", "space_group": "P-6m2", "property": "electric field gradients and quadrupole couplings", "method": {"name": "r²SCAN+rVV10", "program": "dft", "known_error": "In our tests on 74 crystals, none a known magnet or with a U, 83 quadrupole couplings lay typically 10% from the measured ones, but small ones can be far off, and in four salts with nearly degenerate d orbitals Fe's Mössbauer splittings were mostly 1.6 to 3 times too large."}, "notes": ["The gradients are for atoms at rest. Vzz is the tensor's principal value of largest size. A coupling is the size of eQVzz/h, for the isotope's tabulated quadrupole moment Q (Stone, IAEA, INDC(NDS)-0833, 2021). A site's number counts its element's sites in the structure's order.", "Spin–orbit coupling is left out, which can move the gradients at and beside Gd. In our tests it moved some heavy elements' by next to nothing, and Bi's in Bi₂Se₃ by over half.", "The gradient at Gd is less sure than the known error says: in our tests on three metals, Gd's was 0.4 to 1.6 times the measured one.", "The gradients are those of the magnetic state, whose order, uneven filling of the orbitals or slight distortion can give a site a gradient or an asymmetry that the structure's symmetry forbids. Where it makes a site's atoms differ, the largest is given. An NQR line leaves out the hyperfine field of that order, which would split it.", "Our tests had no ²H.", "The remaining notes are on the crystal's structure and ground state.", "The gap of a halide in r²SCAN+rVV10 is typically 25 to 35% too narrow, by our tests.", "r²SCAN+rVV10 can choose the wrong magnetic order, or give one to a crystal that really has none."], "values": {"sites": {"Gd": {"Vzz_1e21_V_per_m2": 11.5, "asymmetry": 0.01, "isotope": "155Gd", "quadrupole_coupling_size_MHz": 352, "highest_NQR_line_MHz": 176}, "Sc": {"Vzz_1e21_V_per_m2": 2.36, "asymmetry": 0.0, "isotope": "45Sc", "quadrupole_coupling_size_MHz": 12.5, "highest_NQR_line_MHz": 2.69}, "H1": {"Vzz_1e21_V_per_m2": -0.68, "asymmetry": 0.0, "isotope": "2H", "quadrupole_coupling_size_MHz": 0.047, "highest_NQR_line_MHz": 0.035}, "H2": {"Vzz_1e21_V_per_m2": -0.47, "asymmetry": 0.0, "isotope": "2H", "quadrupole_coupling_size_MHz": 0.033, "highest_NQR_line_MHz": 0.025}, "Cl1": {"Vzz_1e21_V_per_m2": -0.55, "asymmetry": 0.0, "Vzz_axis": "along c", "isotope": "35Cl", "quadrupole_coupling_size_MHz": 1.08, "highest_NQR_line_MHz": 0.541}, "Cl2": {"Vzz_1e21_V_per_m2": 1.85, "asymmetry": 0.01, "Vzz_axis": "along c", "isotope": "35Cl", "quadrupole_coupling_size_MHz": 3.66, "highest_NQR_line_MHz": 1.83}}}, "structure": {"cell": {"a": 3.631, "c": 12.915}, "sites": [["Gd", "1a", 0, 0, 0], ["Sc", "1b", 0, 0, 0.5], ["H", "1c", "1/3", "2/3", 0], ["H", "1f", "2/3", "1/3", 0.5], ["Cl", "2h", "1/3", "2/3", 0.372], ["Cl", "2i", "2/3", "1/3", 0.1402]], "relaxed_in": "r²SCAN+rVV10", "starting_structure": "a calculated one from the Open Quantum Materials Database"}, "ground_state": {"method": "r²SCAN+rVV10", "program": "dft", "energy_above_hull_meV_per_atom": 33, "magnetic_order": "antiferromagnetic"}, "notes_on_the_results": {"notes": ["By Löwdin's projections, Cl1's p orbital along the axis of Vzz holds 1.81 electrons, and the two across it 1.81 each on average; Cl2's p orbital along the axis of Vzz holds 1.78 electrons, and the two across it 1.79 each on average. These counts move charge from anions to cations, so they compare only between sites with like neighbours, and to about 0.03 electron. In our tests an imbalance of under 0.2 electron followed the gradient poorly."]}, "run_times": {"this_property": ["r²SCAN+rVV10 single point with electric field gradients (16 atoms, 150 k-points, spin-polarised): 50 s on 16 vCPUs (Intel Xeon).", "r²SCAN+rVV10 single point (16 atoms, 150 k-points, spin-polarised): 25 s on 16 vCPUs (Intel Xeon).", "Together these used 20 vCPU-minutes."]}}